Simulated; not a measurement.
{"formula": "Sr2GeO4", "space_group": "Fddd", "property": "point defect", "of": {"defect": "Mn on Ge's site"}, "method": {"name": "r²SCAN supercell at one k-point, searched from several starting structures in PBEsol, corrected for its size, and set against HSE06's band edges", "program": "VASP 6.6.1, with our DFT code for the band edges and the permittivity, and pydefect 0.10.1 for the correction", "known_error": "Twenty-nine levels of Ti to Cu, nearly all in tetrahedral semiconductors, were 0.2 eV from measured ones on average, but both in gaps of over 3.5 eV were 0.8 too high; formation energies were 0.5 eV off for Schottky and Frenkel pairs, nearly all in halides, and a like calculation of neutral oxygen vacancies was 0.8 eV off."}, "notes": ["Charges from +3 to −3 were calculated, in a supercell of 56 atoms whose images lie 10.5 Å apart. There, at one mean-value k-point, away from Γ, VASP relaxed 32 defect structures with PBEsol, and then, with r²SCAN, the best at each charge that the defect held. A relaxation stops, often at its first step in the second functional, once it is predicted to gain under 4 meV more in the first or 8 meV in the second, and that gain is counted. One that runs out of steps may have up to 50 meV left. The size correction (after Kumagai and Oba) uses a static permittivity of 7.5 to 9.4 by axis.", "Only the nearest neighbours are listed, so longer bonds may be left out.", "The remaining notes are on the crystal's structure and ground state.", "The gap in r²SCAN is typically 20 to 30% too narrow, by our tests."], "caution": "Some of these results are doubtful; see the notes after them.", "structure": {"origin_choice": 2, "cell": {"a": 6.574, "b": 10.463, "c": 13.05}, "sites": [["Sr", "16f", 0.125, 0.439, 0.125], ["Ge", "8a", 0.125, 0.125, 0.125], ["O", "32h", 0.0327, 0.2689, 0.4441]], "relaxed_in": "r²SCAN", "starting_structure": "a calculated one from the Alexandria database"}, "values": {"stable_charges": null, "transition_levels": null}, "ground_state": {"method": "r²SCAN", "program": "our DFT code", "energy_above_hull_meV_per_atom": 22, "magnetic_order": "none"}, "notes_on_the_results": {"notes": ["The band edges are HSE06's, by our DFT code, 5.2 eV apart. Aligned by the mean electrostatic potential, HSE06's valence-band top lies 0.80 eV below r²SCAN's, and its conduction-band bottom 0.27 eV above r²SCAN's, whose gap is 4.17 eV with the supercell's settings. Unless it is said below, a deep level stays put while those edges move, so its depth changes by that edge's shift.", "The defect's levels aren't settled, since at a charge of +3 a run didn't finish or didn't settle.", "The study goes on without counting those runs of the defect, so none of the numbers below is settled. That leaves no calculated state at a charge of +3, though one there may be stable. It may lie far lower, so any formation energy below may be far too high, and any charge beyond those that were calculated is a guess. As the Fermi level rises through the gap, the defect's charge goes from +2 to +1, then 0, then −1, then −2. (+2/+1) lies 0.41 eV above the valence-band top and 4.83 eV below the conduction-band bottom. (+1/0) lies 2.72 eV above the valence-band top and 2.51 eV below the conduction-band bottom. (0/−1) lies 3.65 eV above the valence-band top and 1.58 eV below the conduction-band bottom. (−1/−2) lies 5.09 eV above the valence-band top and 0.14 eV below the conduction-band bottom.", "At a charge of +2, with one unpaired electron and 84% of the atoms' spin on one Mn, it has 4 O at 1.65 Å, where Ge had 4 O at 1.77 Å. At a charge of +1, with two unpaired electrons and 89% of the atoms' spin on one Mn, it has 4 O at 1.69 Å, where Ge had 4 O at 1.77 Å. At a charge of 0, with three unpaired electrons and 93% of the atoms' spin on one Mn, it has 4 O at 1.78 Å, where Ge had 4 O at 1.77 Å. At a charge of −1, with four unpaired electrons and 93% of the atoms' spin on one Mn, it has 4 O at 1.87 Å, where Ge had 4 O at 1.77 Å. At a charge of −2, with five unpaired electrons and 93% of the atoms' spin on one Mn, it has 4 O at 2.01 Å, where Ge had 4 O at 1.77 Å.", "Formation energy, not settled: 0.87 eV with the Fermi level in mid-gap (−2.15 eV at the valence-band top and −0.74 eV at the conduction-band bottom), under the conditions of growth that favour the defect most, with chemical potentials, counted from the elements at 0 K, of −5.11 eV for Mn and −4.77 eV for Ge, in equilibrium with solid Sr₂MnO₄ from the Materials Project. Where the energy is below zero, the defect would form until it had moved the Fermi level.", "At a charge of 0 the defect can capture a hole from the valence-band top, which frees 2.72 eV. Its luminescence isn't settled, since its levels aren't, so these numbers are only for information. The atoms then move, by 2.0 amu^½ Å in mass-weighted distance, and give 1.23 eV to phonons, so the emission peaks at 1.49 eV. Of that relaxation, 0.43 eV is the correction for the cell's size, mostly for the ions' polarisation beyond it. The motion and its forces are only those within the cell. By the forces that set off that motion, the phonons' mean energy is 69 meV, and so the Huang–Rhys factor is 18. That makes the band 0.68 eV wide at half its height in the cold, and 0.73 eV at 300 K. The two states' parabolas cross 0.46 eV up, which is the classical barrier to capture without light. Any error in HSE06's gap passes into these energies.", "Where Mn has a partly filled d or f shell, its levels are less sure, since r²SCAN misplaces such a shell. That near the conduction-band bottom, and at so high a charge, (−1/−2) may not lie in the gap at all, given the error of the correction for the cell's size.", "The remaining notes are on the crystal's structure and ground state.", "The crystal lies 22 meV per atom above another structure of this formula, one from the Materials Project in space group Pna2_1."]}, "run_times": {"this_property": ["Our DFT code, r²SCAN single point (14 atoms, 45 k-points): 10 s on 4 vCPUs (AMD EPYC).", "Our DFT code, HSE06 single point with band energies (14 atoms, 3×3×3 k-mesh, bands at 2 k-points): 27 s on 16 vCPUs (AMD EPYC).", "Our DFT code, r²SCAN single point with band energies (14 atoms, 5×5×5 k-mesh, bands at 4 k-points): 11 s on 4 vCPUs (AMD EPYC).", "Our DFT code, r²SCAN DFPT Γ-point phonons, permittivity and Born charges with their ground state (14 atoms, 45 k-points, further k-points of its own for the field's response): 28 s on 16 vCPUs (AMD EPYC).", "pydefect, finite-size charge corrections, 36 runs: 2 to 4 s each on 4 vCPUs, summing to 87 s.", "Its runs, timed or not, include those on the perfect crystal, and any on an element, but not those behind its hull of competing phases."]}}